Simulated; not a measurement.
{"property": "core-level binding energies and their shifts (XPS)", "surface": "bare Cu(111)", "species": "HexSH (hexanethiol), adsorbed whole. Its S is bonded to 1 Cu of the surface.", "structure_from": "r²SCAN+rVV10 in our DFT code relaxed it, after a search with a learned potential. It's the lowest structure found in which the adsorbate stays whole, and its reactions, which may lead lower, weren't searched for. In that functional it lies at -1.41 eV from the clean slab and the free adsorbate.", "series": ["Core levels after adsorption of H2S and the thiols, RSH, on bare Cu(111), changing the group R", "Core levels after adsorption of HexSH on the close-packed faces of bare metals, changing the metal", "Core levels after adsorption of HexSH on the metals, nitrides and oxides that meet in selective deposition, changing the surface"], "slab": "The slab was cut from the bulk crystal, with 4 atomic layers. The lowest 2 are held at the bulk's places. Its pattern was then repeated in a wider cell. Here its cell has 108 Cu, 6 C, S and 14 H in all, on 1.48 nm², which makes 0.67 of the added species per nm².", "definition": "A binding energy is the energy that takes one electron out of that atom's core shell, with the other electrons relaxed and the nuclei held, as in the main line of an X-ray photoelectron spectrum (XPS). It counts from the Fermi level. For a shift from a gas, the clean face's work function is added. A shift is this line less the other, so that a positive one is a higher binding energy. Its initial-state part is the change in the depth of the shell's Kohn–Sham level without a hole, and its final-state part is the rest, which is negative where the hole is better screened. Satellites, multiplets and vibrations are left out.", "method": "Plane-wave PAW DFT in VASP 6.6.1, in r²SCAN, RPBE and PBEsol, all on that one structure, with a cutoff of 450 eV, real-space projectors, Gaussian smearing of 0.15 eV, a shifted 3×3 mesh, and the Coulomb kernel cut off across the vacuum. The PAW files are Cu, C, S_GW and H. Each energy is the difference of two self-consistent total energies, with and without the hole (ΔSCF). The hole is spherical and has no spin, and the rest of the core is frozen. The runs have no spin. The electron goes to the Fermi level. Our own classical correction, for a charge and its mirror image with the calculated dipole, takes out the repulsion of the hole's periodic images. Charges are Bader's, from critic2, and count the hole's own. They're only a rough guide to a shift, since a hole makes its atom's basin swell, and the border between two atoms of one element moves easily. So a species' gain of Bader electrons overstates what the hole draws from the slab, most of all where its atom is bonded to the surface. A bond here is a distance within about 0.4 Å of the sum of two covalent radii.", "scale": "The calculation gives only differences, so each functional is made to match one measured line of each element, which no shift depends on: S 2p3/2 at 170.2 eV in H2S gas (as given by Jolly, 1980); C 1s at 290.84 eV in CH4 gas (as given by Wang and Chong, 2025); Cu 2p3/2 at 932.7 eV from the Fermi level in copper (as given by the X-Ray Data Booklet).", "known_errors": "Our lab check was on faces of metals, clean and with atoms or small molecules. r²SCAN missed 19 measured shifts of the substrate's own top atoms by 0.07 eV on average, or 20% of their mean size (RPBE by 0.06 eV and PBEsol by 0.06 eV), and by 0.1 at most, and had the right sign in 15 of the 15 of 0.2 eV or more. It missed 34 binding energies by 0.20 eV on average, or 0.05% (RPBE by 0.26 eV and PBEsol by 0.27 eV), and by 0.7 at most. In a change of those from one species or surface to another it missed by 0.29 eV, or 23% of the changes' mean size. That met our own marks. It had no case like this one, with such a species on this sort of substrate, so these values' errors may be larger. On the molecules by which we chose the PAW files, r²SCAN's shifts differed on average from those of all-electron PySCF, whose whole core relaxes, by 0.29 eV for S (6%; 6 molecules; 0.05 eV in the final-state part alone), 0.05 eV for C (1%; 10 molecules; 0.03 eV in the final-state part alone) and 0.09 eV for Cu (16%; 3 molecules; 0.10 eV in the final-state part alone). In tests on Al, Cu or Ru, a line moved by 0.02 eV on average and 0.07 at most with the holes twice as far apart, at the same coverage (6 holes, in PBEsol); by 0.01 eV on average and 0.02 at most with a finer k-mesh (6 holes, in PBEsol); by 0.04 eV on average and 0.14 at most with a cutoff of 600 eV and exact projectors (6 holes, in r²SCAN). At the top of a tall species the holes' distance moved one by 0.11 eV. No thicker slab of a metal was tested. No shift of a surface species from a free molecule was checked against measurements, and such a one also has the error of the face's vacuum level. The lines are for this coverage, and include the field of the species in the other cells. In three PBEsol tests outside metals, a quarter of the coverage moved a line by 0.14 to 0.37 eV, or 14 to 27% of the species' change to the vacuum level. A line also depends on its structure: bonds 0.02 Å shorter moved one molecule's Hf 4f by 0.22 eV.", "substrate": {"about": "Its own lines are of a hole in a supercell of 64 atoms of the bulk crystal, at the slab's calculated lattice. The scales' crystals have lattices of their own, so even a pure metal's line can differ a little from the one that sets its scale.", "binding_energy_eV": {"Cu 2p3/2": {"r²SCAN": 932.8, "RPBE": 932.81, "PBEsol": 932.81}}, "clean_face's_work_function_eV": {"r²SCAN": 4.85, "RPBE": 4.61, "PBEsol": 4.92}, "work_function_with_the_species_in_r²SCAN_eV": 3.99}, "lines": [{"line": "S 2p3/2", "atom": "S1", "which_is": "S in HexSH, bonded to H and C, and to Cu of the surface", "atoms_like_it_with_itself": 1, "bond_lengths_ang": {"H": [1.35], "C": [1.84], "surface Cu": [2.31]}, "height_over_the_clean_face's_outermost_heavy_atom_ang": 2.4, "binding_energy_eV": {"r²SCAN": 163.61, "RPBE": 163.6, "PBEsol": 163.53}, "in_r²SCAN": {"bader_charge_without_and_with_the_hole_e": [0.01, -0.12], "species'_gain_of_bader_electrons_with_the_hole": 0.57, "correction_for_the_hole's_images_already_included_eV": -0.02}}, {"line": "C 1s", "atom": "C2", "which_is": "C in HexSH, bonded to 2 H, C and S", "atoms_like_it_with_itself": 1, "bond_lengths_ang": {"H": [1.09, 1.09], "C": [1.52], "S": [1.84]}, "height_over_the_clean_face's_outermost_heavy_atom_ang": 3.5, "binding_energy_eV": {"r²SCAN": 285.4, "RPBE": 285.36, "PBEsol": 285.34}, "in_r²SCAN": {"bader_charge_without_and_with_the_hole_e": [-0.09, -1.07], "species'_gain_of_bader_electrons_with_the_hole": 0.58, "correction_for_the_hole's_images_already_included_eV": -0.04}}, {"line": "C 1s", "atom": "C3", "which_is": "C in HexSH, bonded to 2 H and 2 C", "atoms_like_it_with_itself": 4, "bond_lengths_ang": {"H": [1.1, 1.1], "C": [1.52, 1.52]}, "height_over_the_clean_face's_outermost_heavy_atom_ang": 3.4, "binding_energy_eV": {"r²SCAN": 284.55, "RPBE": 284.58, "PBEsol": 284.48}, "in_r²SCAN": {"bader_charge_without_and_with_the_hole_e": [0.0, -1.07], "species'_gain_of_bader_electrons_with_the_hole": 0.31, "range_of_the_like_atoms'_initial-state_shifts_from_this_one_eV": [-0.1, 0.54], "correction_for_the_hole's_images_already_included_eV": -0.08}}, {"line": "C 1s", "atom": "C4", "which_is": "C in HexSH, bonded to 3 H and C", "atoms_like_it_with_itself": 1, "bond_lengths_ang": {"H": [1.09, 1.09, 1.1], "C": [1.52]}, "height_over_the_clean_face's_outermost_heavy_atom_ang": 3.5, "binding_energy_eV": {"r²SCAN": 284.44, "RPBE": 284.49, "PBEsol": 284.34}, "in_r²SCAN": {"bader_charge_without_and_with_the_hole_e": [0.02, -1.11], "species'_gain_of_bader_electrons_with_the_hole": 0.27, "correction_for_the_hole's_images_already_included_eV": -0.1}}, {"line": "Cu 2p3/2", "atom": "Cu5", "which_is": "surface Cu bonded to 9 Cu, and to S of the species", "atoms_like_it_with_itself": 1, "bond_lengths_ang": {"Cu": "2.54 to 2.59", "species S": [2.31]}, "height_over_the_clean_face's_outermost_heavy_atom_ang": 0.1, "binding_energy_eV": {"r²SCAN": 932.83, "RPBE": 932.83, "PBEsol": 932.82}, "shifts": [{"from": "the substrate's own line", "eV": {"r²SCAN": 0.02, "RPBE": 0.02, "PBEsol": 0.01}, "initial-state_part_in_r²SCAN_eV": 0.08, "final-state_part_in_r²SCAN_eV": -0.06}], "in_r²SCAN": {"bader_charge_without_and_with_the_hole_e": [0.09, 0.59], "correction_for_the_hole's_images_already_included_eV": 0.0}}], "agreement_of_the_functionals": {"shifts_whose_sign_they_agree_on": 0, "shifts_whose_sign_they_disagree_on": 0, "other_shifts_within_0.1_eV_of_zero_in_one_or_more": 1, "their_mean_span": "0.01 eV, where the shifts are nearly zero"}, "clean_face's_top_atoms'_binding_energies_in_r²SCAN_eV": ["Cu bonded to 9 Cu, 0.0 Å deep: 932.48", "Cu bonded to 12 Cu, 2.0 Å deep: 932.77"], "structure": {"about": "In Å, with z along the outward normal. The atoms with lines are numbered, and the rest of the species and the slab's nearest atoms follow.", "cell_ang": [[13.081, 0.0, 0.0], [-6.541, 11.329, 0.0], [0.0, 0.0, 21.0]], "atoms": ["S1 0.00 0.00 0.00", "C2 -1.04 1.07 1.07", "C3 -4.65 -0.43 1.03", "C4 -6.76 -1.82 1.06", "Cu5 -0.45 0.16 -2.26", "C -5.24 -1.83 1.04", "C -3.12 -0.43 1.04", "C -2.54 0.96 0.87", "H -7.18 -2.83 1.00", "H -7.16 -1.26 0.21", "H -7.15 -1.35 1.97", "H -4.89 -2.38 0.15", "H -4.86 -2.39 1.90", "H -5.00 0.09 0.12", "H -5.02 0.15 1.88", "H -2.77 -1.08 0.22", "H -2.76 -0.89 1.97", "H -3.01 1.65 1.58", "H -2.80 1.35 -0.13", "H -0.68 2.08 0.85", "H -0.75 0.82 2.09", "H -0.54 -1.18 0.35", "Cu -2.64 1.43 -2.41", "Cu -2.64 -1.11 -2.42", "Cu 8.27 0.16 -2.41", "Cu -0.44 -2.39 -2.42", "Cu -4.81 -2.37 -2.40", "Cu -0.44 2.71 -2.41", "Cu 1.76 -1.12 -2.42", "Cu 1.76 1.45 -2.42", "Cu -1.15 -1.08 -4.41", "Cu -1.15 1.41 -4.40", "Cu 1.00 0.17 -4.41", "Cu 6.10 -1.10 -2.40", "Cu -4.81 2.69 -2.40", "Cu -2.62 3.95 -2.40", "Cu 3.92 -2.36 -2.40", "Cu 6.10 1.42 -2.40", "Cu 6.10 -3.62 -2.40", "Cu -4.80 -4.88 -2.39", "Cu 3.92 0.16 -2.40"]}, "run_times": ["the ground state of a slab in VASP, in PBEsol and then RPBE and then r²SCAN (129 atoms): 5,143 s on 16 vCPUs (AMD EPYC).", "a core hole of a slab in VASP, in PBEsol and then RPBE and then r²SCAN, 5 runs (129 atoms): 3,884 to 5,246 s each on 16 vCPUs (AMD EPYC, Intel Xeon)."]}